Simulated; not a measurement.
{"series": "Wet etching of SiH₃–Br, with 3 further water molecules", "what_changes": "the etchant", "about": "These values are gathered from the members' own records, and the series may have further members that aren't given here. A pair of members is compared in the methods that have both. The methods disagree on it if two put it in opposite orders, each by more than any stated margin, and it's otherwise too close to tell if one is within that margin. Signs are counted likewise. A percentage is null where the mean size is within the margin. Agreement between methods doesn't show that they're right.", "quantities": [{"quantity": "the free-energy barrier at 25 °C, in kJ/mol, as the largest rise from the separate reactants, their complex or an intermediate", "methods_and_checks": ["Each cluster is a free molecule, whose name gives the bond that breaks after a dash, or as atoms 1 and 2 of its SMILES, and one step's rate isn't a film's etch rate. The functionals' values are def2-TZVPD single points by PySCF 2.15.1, in SMD water unless another continuum is named, on B3LYP-D4's structures, which a learned potential proposed, and with B3LYP-D4's vibrations. Any CCSD(T) is Psi4 1.11's DLPNO, with MP2's correction to the basis limit and ωB97M-V's solvation. The separate reactants are the cluster alone, and the etchant with its waters, each at 1 mol/L but for water, which is pure. Every method's barrier is along the path whose top is the lowest found by ωB97M-V, though it may start from a minimum beside that path, and every method's highest free energy is on that same path, which needn't be the lowest by the other methods. These calculations missed their check against measurements. ωB97M-V's barriers are 13 kJ/mol (17%) off on average for molecules in water, and order 49 of 53 clearly different pairs rightly, but its differences are about as far off as the measured ones are large. Against films' etch rates it's 27 kJ/mol (30%) off for Si, Ge and their compounds, and 44 (54%) too low for metals' oxides. It orders only 24 of 35 clear pairs of films rightly, and wrongly makes nitride faster than silica in dilute HF, and Ge slower than Si in H₂O₂.", {"for": ["OH⁻", "H₃O⁺ (hydrolysis)", "water, helped by HF"], "about": "Water's own path also runs in such a bath, so a barrier above water's doesn't mean that this etchant slows the step."}, {"for": ["H₃O⁺ (hydrolysis)"], "about": "H₃O⁺ has to stay beside the bond, and one of its own few waters attacks, so its barrier is probably higher than in a bath. "}], "members": [{"member": "water", "note": "Associative. Its record lists a doubt.", "ωB97M-V": 21.3, "PBE0-D3(BJ)": 19.8, "r²SCAN-D4": 20.6, "LC-ωPBE-D3(BJ)": 20.0, "CCSD(T)": 22.9, "ωB97M-V in C-PCM": 24.7}, {"member": "OH⁻", "note": "Direct. Its record lists a doubt.", "ωB97M-V": 29.8, "PBE0-D3(BJ)": 31.4, "r²SCAN-D4": 29.1, "LC-ωPBE-D3(BJ)": 31.1, "CCSD(T)": 31.8, "ωB97M-V in C-PCM": 33.2}, {"member": "H₃O⁺ (hydrolysis)", "note": "Associative. Its record lists a doubt.", "PBE0-D3(BJ)": 53.0, "r²SCAN-D4": 54.3, "LC-ωPBE-D3(BJ)": 55.8, "CCSD(T)": 62.9, "ωB97M-V in C-PCM": 64.8}, {"member": "HF", "note": "Associative.", "ωB97M-V": 25.8, "PBE0-D3(BJ)": 25.7, "r²SCAN-D4": 21.6, "LC-ωPBE-D3(BJ)": 27.0, "CCSD(T)": 32.7, "ωB97M-V in C-PCM": 29.7}, {"member": "F⁻", "note": "Associative. Its record lists a doubt.", "ωB97M-V": 30.7, "PBE0-D3(BJ)": 30.7, "r²SCAN-D4": 29.5, "LC-ωPBE-D3(BJ)": 30.8, "CCSD(T)": 32.3, "ωB97M-V in C-PCM": 33.8}, {"member": "HF₂⁻", "note": "Associative. Its record lists a doubt.", "ωB97M-V": 33.7, "PBE0-D3(BJ)": 33.7, "r²SCAN-D4": 30.4, "LC-ωPBE-D3(BJ)": 35.9, "CCSD(T)": 36.4, "ωB97M-V in C-PCM": 35.1}, {"member": "water, helped by HF", "note": "Associative. Its record lists a doubt.", "ωB97M-V": 30.0, "PBE0-D3(BJ)": 29.5, "r²SCAN-D4": 29.3, "LC-ωPBE-D3(BJ)": 29.6, "CCSD(T)": 31.8, "ωB97M-V in C-PCM": 33.1}]}, {"quantity": "the path's highest free energy above the separate reactants at 25 °C, in kJ/mol", "methods_and_checks": ["Each cluster is a free molecule, whose name gives the bond that breaks after a dash, or as atoms 1 and 2 of its SMILES, and one step's rate isn't a film's etch rate. The functionals' values are def2-TZVPD single points by PySCF 2.15.1, in SMD water unless another continuum is named, on B3LYP-D4's structures, which a learned potential proposed, and with B3LYP-D4's vibrations. Any CCSD(T) is Psi4 1.11's DLPNO, with MP2's correction to the basis limit and ωB97M-V's solvation. The separate reactants are the cluster alone, and the etchant with its waters, each at 1 mol/L but for water, which is pure. Every method's barrier is along the path whose top is the lowest found by ωB97M-V, though it may start from a minimum beside that path, and every method's highest free energy is on that same path, which needn't be the lowest by the other methods. These calculations missed their check against measurements. ωB97M-V's barriers are 13 kJ/mol (17%) off on average for molecules in water, and order 49 of 53 clearly different pairs rightly, but its differences are about as far off as the measured ones are large. Against films' etch rates it's 27 kJ/mol (30%) off for Si, Ge and their compounds, and 44 (54%) too low for metals' oxides. It orders only 24 of 35 clear pairs of films rightly, and wrongly makes nitride faster than silica in dilute HF, and Ge slower than Si in H₂O₂.", {"for": ["OH⁻", "H₃O⁺ (hydrolysis)", "water, helped by HF"], "about": "Water's own path also runs in such a bath, so a barrier above water's doesn't mean that this etchant slows the step."}, {"for": ["H₃O⁺ (hydrolysis)"], "about": "H₃O⁺ has to stay beside the bond, and one of its own few waters attacks, so its barrier is probably higher than in a bath. "}], "members": [{"member": "water", "ωB97M-V": 21.3, "PBE0-D3(BJ)": 19.8, "r²SCAN-D4": 20.6, "LC-ωPBE-D3(BJ)": 20.0, "CCSD(T)": 22.9, "ωB97M-V in C-PCM": 24.7}, {"member": "OH⁻", "ωB97M-V": 29.8, "PBE0-D3(BJ)": 31.4, "r²SCAN-D4": 29.1, "LC-ωPBE-D3(BJ)": 31.1, "CCSD(T)": 31.8, "ωB97M-V in C-PCM": 33.2}, {"member": "H₃O⁺ (hydrolysis)", "PBE0-D3(BJ)": 53.0, "r²SCAN-D4": 54.3, "LC-ωPBE-D3(BJ)": 55.8, "CCSD(T)": 62.9, "ωB97M-V in C-PCM": 64.8}, {"member": "HF", "ωB97M-V": 25.8, "PBE0-D3(BJ)": 25.7, "r²SCAN-D4": 21.6, "LC-ωPBE-D3(BJ)": 27.0, "CCSD(T)": 32.7, "ωB97M-V in C-PCM": 29.7}, {"member": "F⁻", "ωB97M-V": 30.7, "PBE0-D3(BJ)": 30.7, "r²SCAN-D4": 29.5, "LC-ωPBE-D3(BJ)": 30.8, "CCSD(T)": 32.3, "ωB97M-V in C-PCM": 33.8}, {"member": "HF₂⁻", "ωB97M-V": 33.7, "PBE0-D3(BJ)": 33.7, "r²SCAN-D4": 30.4, "LC-ωPBE-D3(BJ)": 35.9, "CCSD(T)": 36.4, "ωB97M-V in C-PCM": 35.1}, {"member": "water, helped by HF", "ωB97M-V": 30.0, "PBE0-D3(BJ)": 29.5, "r²SCAN-D4": 29.3, "LC-ωPBE-D3(BJ)": 29.6, "CCSD(T)": 31.8, "ωB97M-V in C-PCM": 33.1}]}, {"quantity": "the free energy of the whole reaction with the neutral reagent, between separate molecules with no explicit water at 25 °C, in kJ/mol", "methods_and_checks": ["Each cluster is a free molecule, whose name gives the bond that breaks after a dash, or as atoms 1 and 2 of its SMILES, and one step's rate isn't a film's etch rate. The functionals' values are def2-TZVPD single points by PySCF 2.15.1, in SMD water unless another continuum is named, on B3LYP-D4's structures, which a learned potential proposed, and with B3LYP-D4's vibrations. Any CCSD(T) is Psi4 1.11's DLPNO, with MP2's correction to the basis limit and ωB97M-V's solvation. The separate reactants are the cluster alone, and the etchant with its waters, each at 1 mol/L but for water, which is pure.", "Against eight measured equilibria, ωB97M-V's net reactions are 28 kJ/mol (109%) too favourable for the four in which HF replaces a borate's OH, and 6 (47%) off on average for the rest.", {"for": ["HF"], "about": "Against the NBS tables (Wagman et al., J. Phys. Chem. Ref. Data 11, Suppl. 2, 1982), ωB97M-V in SMD hydrates a lone HF 14 kJ/mol (43%) too weakly, and a water 4 kJ/mol (16%) too strongly, which by itself makes the side with HF too high."}], "members": [{"member": "water", "ωB97M-V": 4.6, "PBE0-D3(BJ)": 12.1, "r²SCAN-D4": 4.6, "LC-ωPBE-D3(BJ)": 7.1, "CCSD(T)": 6.7, "ωB97M-V in C-PCM": -2.0}, {"member": "HF", "ωB97M-V": -27.8, "PBE0-D3(BJ)": -18.2, "r²SCAN-D4": -28.6, "LC-ωPBE-D3(BJ)": -24.2, "CCSD(T)": -26.0, "ωB97M-V in C-PCM": -31.6}], "agreement": {"margin": 4.0, "all methods": {"on_each_member's_sign": {"agree": 1, "disagree": 0, "too_close_to_tell": 1}, "on_each_pair's_order": {"agree": 1, "disagree": 0}}, "PBE0-D3(BJ) against ωB97M-V": {"on_each_member's_sign": {"agree": 2, "disagree": 0}, "on_each_pair's_order": {"agree": 1, "disagree": 0}, "mean_difference": 8.55, "mean_absolute_difference_as_percent_of_the_mean_size": 52.8, "mean_absolute_difference_in_changes_between_members_as_percent_of_their_mean_size": 6.5}, "r²SCAN-D4 against ωB97M-V": {"on_each_member's_sign": {"agree": 2, "disagree": 0}, "on_each_pair's_order": {"agree": 1, "disagree": 0}, "mean_difference": -0.4, "mean_absolute_difference_as_percent_of_the_mean_size": 2.5, "mean_absolute_difference_in_changes_between_members_as_percent_of_their_mean_size": 2.5}, "LC-ωPBE-D3(BJ) against ωB97M-V": {"on_each_member's_sign": {"agree": 2, "disagree": 0}, "on_each_pair's_order": {"agree": 1, "disagree": 0}, "mean_difference": 3.05, "mean_absolute_difference_as_percent_of_the_mean_size": 18.8, "mean_absolute_difference_in_changes_between_members_as_percent_of_their_mean_size": 3.4}, "CCSD(T) against ωB97M-V": {"on_each_member's_sign": {"agree": 2, "disagree": 0}, "on_each_pair's_order": {"agree": 1, "disagree": 0}, "mean_difference": 1.95, "mean_absolute_difference_as_percent_of_the_mean_size": 12.0, "mean_absolute_difference_in_changes_between_members_as_percent_of_their_mean_size": 0.9}, "ωB97M-V in C-PCM against ωB97M-V": {"on_each_member's_sign": {"agree": 1, "disagree": 0, "too_close_to_tell": 1}, "on_each_pair's_order": {"agree": 1, "disagree": 0}, "mean_difference": -5.2, "mean_absolute_difference_as_percent_of_the_mean_size": 32.1, "mean_absolute_difference_in_changes_between_members_as_percent_of_their_mean_size": 8.6}}}]}